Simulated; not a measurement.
{"material": "InSe on WSi₂N₄", "family": "stacked monolayers of unlike semiconductors", "design": {"first": "WSi2N4", "second": "InSe"}, "what": "The band offsets of one monolayer on another. The barrier for an electron is the second sheet's conduction edge less the first's, and for a hole the first's valence edge less the second's. Where a sheet's two faces are of different elements, the one named last faces the other sheet. A polar sheet's free structure may be given either way up. No sheet's stability was tested. Structures are Cartesian, in Å.", "method": "Each free sheet is relaxed in r²SCAN+rVV10 within its structure type, after a rough relaxation in PBEsol. Its band edges against the vacuum are HSE06's, with r²SCAN's shift by spin–orbit coupling. A slightly strained common cell, relaxed in r²SCAN+rVV10, adds the dipole that joining makes. It stands for a twisted or incommensurate stack, on which the spacing and binding depend. The sheets' mixing of states and screening of each other are left out, as are excitons, and an alloy is one ordered cell. All is in VASP, without spin polarisation.", "check_against_measurements": {"summary": "No barrier for electrons was scored against a measurement in this family. Five between dichalcogenides of Mo, W or Pt were missed by 0.07 eV on average (Baranowski 2017, Li 2021, Catanzaro 2023, Zhao 2024, Zhang 2025). The one that was found for another sheet, from MoS₂ into BN, is converted from two measurements for holes that disagree (Xing 2020, Huberich 2026), and the calculation is 1.3 eV under their mean. The barrier for holes failed its check, mostly through doubtful measurements that it missed by up to 2.8 eV, as from WSe₂ into SnS₂ (Zribi 2019). It was 0.4 to 0.5 eV too small into BN from three dichalcogenides (Ulstrup 2019, Sushko 2020, Magorrian 2022), and 0.4 too large from MoSe₂ into PbI₂ (Xiao 2020). From WS₂ into GaS it is 0.97 eV, against 0.58 for stoichiometric GaS and 0.92 for a sulphur-poor film (Lu 2021). The least change below is a guess from those misses. No binding energy was checked.", "properties": {"barrier for electrons": {"bar": "unchecked", "least_change_taken_as_resolved": "0.6 eV"}}, "failed": {"barrier for holes": "an error in a change of 1.12 eV, against a bar of 0.35 and 1.07 for predicting no change, mostly through three doubtful measurements among nine"}}, "first": {"name": "WSi2N4", "formula": "WSi2N4", "structure_type": "seven planes, like MoSi₂N₄", "edges_against_the_facing_vacuum_eV": {"r2SCAN": {"valence": -5.199, "conduction": -2.913}, "HSE06": {"valence": -5.583, "conduction": -2.824}, "HSE06_with_spin_orbit_shift": {"valence": -5.598, "conduction": -2.868}}, "edges_in_this_cell's_zone": ["Γ", "K"], "gap_eV": 2.73, "least_direct_gap_eV": 2.76, "vacuum_rise_from_far_to_facing_side_eV": 0.0, "before_relaxing": {"symbols": ["N", "Si", "N", "W", "N", "Si", "N"], "cell": [[2.9484, 0.0, 0.0], [-1.4742, 2.553389, 0.0], [0.0, 0.0, 21.318539]], "positions": [[1.4742, 0.85113, 7.0], [0.0, 1.70226, 7.643982], [0.0, 1.70226, 9.463982], [0.0, 0.0, 10.659269], [0.0, 1.70226, 11.854557], [0.0, 1.70226, 13.674557], [1.4742, 0.85113, 14.318539]]}, "relaxed": {"symbols": ["N", "Si", "N", "W", "N", "Si", "N"], "cell": [[2.895136, 0.0, 0.0], [-1.447568, 2.507261, 0.0], [0.0, 0.0, 20.969224]], "positions": [[1.447568, 0.835754, 7.0], [0.0, 1.671507, 7.492922], [0.0, 1.671507, 9.227917], [0.0, -0.0, 10.484612], [0.0, 1.671507, 11.741307], [0.0, 1.671507, 13.476302], [1.447568, 0.835754, 13.969224]]}}, "second": {"name": "InSe", "formula": "InSe", "structure_type": "like GaSe, with pairs of bonded cations", "edges_against_the_facing_vacuum_eV": {"r2SCAN": {"valence": -6.247, "conduction": -4.191}, "HSE06": {"valence": -6.51, "conduction": -4.098}, "HSE06_with_spin_orbit_shift": {"valence": -6.481, "conduction": -4.092}}, "edges_in_this_cell's_zone": ["0.26 Å⁻¹ from Γ", "Γ"], "gap_eV": 2.388, "least_direct_gap_eV": 2.426, "vacuum_rise_from_far_to_facing_side_eV": 0.0, "before_relaxing": {"symbols": ["Se", "In", "In", "Se"], "cell": [[4.0348, 0.0, 0.0], [-2.0174, 3.494239, 0.0], [0.0, 0.0, 19.238218]], "positions": [[0.0, 2.329493, 7.0], [0.0, 0.0, 8.199109], [0.0, 0.0, 11.039109], [0.0, 2.329493, 12.238218]]}, "relaxed": {"symbols": ["Se", "In", "In", "Se"], "cell": [[4.011502, 0.0, 0.0], [-2.005751, 3.474063, 0.0], [0.0, 0.0, 19.338105]], "positions": [[-0.0, 2.316042, 7.0], [-0.0, 0.0, 8.276036], [-0.0, 0.0, 11.062069], [-0.0, 2.316042, 12.338105]]}}, "alignment": "type II, with electrons in InSe and holes in WSi₂N₄, 1.64 eV apart", "barriers_from_first_into_second_eV": {"electron": -1.091, "hole": 0.749}, "stack": {"principal_strains": [[0.0084, 0.0084], [-0.0082, -0.0082]], "spacing_A": 3.387, "rigid_binding_meV_per_A2": 15.62, "rise_of_second_sheet_by_the_dipole_eV": 0.133, "before_relaxing": {"symbols": ["N", "Si", "N", "W", "N", "Si", "N", "N", "Si", "N", "W", "N", "Si", "N", "N", "Si", "N", "W", "N", "Si", "N", "N", "Si", "N", "W", "N", "Si", "N", "N", "Si", "N", "W", "N", "Si", "N", "N", "Si", "N", "W", "N", "Si", "N", "N", "Si", "N", "W", "N", "Si", "N", "N", "Si", "N", "W", "N", "Si", "N", "N", "Si", "N", "W", "N", "Si", "N", "N", "Si", "N", "W", "N", "Si", "N", "N", "Si", "N", "W", "N", "Si", "N", "N", "Si", "N", "W", "N", "Si", "N", "N", "Si", "N", "W", "N", "Si", "N", "Se", "In", "In", "Se", "Se", "In", "In", "Se", "Se", "In", "In", "Se", "Se", "In", "In", "Se", "Se", "In", "In", "Se", "Se", "In", "In", "Se", "Se", "In", "In", "Se"], "cell": [[10.526362, 0.0, 0.0], [-5.26318, 9.116097, 0.0], [0.0, 0.0, 29.439329]], "positions": [[-2.83402, 6.778636, 7.0], [-1.21458, 7.246129, 7.492922], [-1.21458, 7.246129, 9.227917], [-2.429159, 8.414859, 10.484612], [-1.21458, 7.246129, 11.741307], [-1.21458, 7.246129, 13.476302], [-2.83402, 6.778636, 13.969224], [1e-06, 6.077398, 7.0], [1.619441, 6.54489, 7.492922], [1.619441, 6.54489, 9.227917], [0.404861, 7.713621, 10.484612], [1.619441, 6.54489, 11.741307], [1.619441, 6.54489, 13.476302], [1e-06, 6.077398, 13.969224], [2.834021, 5.37616, 7.0], [4.453461, 5.843652, 7.492922], [4.453461, 5.843652, 9.227917], [3.238881, 7.012382, 10.484612], [4.453461, 5.843652, 11.741307], [4.453461, 5.843652, 13.476302], [2.834021, 5.37616, 13.969224], [5.668042, 4.674921, 7.0], [7.287482, 5.142414, 7.492922], [7.287482, 5.142414, 9.227917], [6.072902, 6.311144, 10.484612], [7.287482, 5.142414, 11.741307], [7.287482, 5.142414, 13.476302], [5.668042, 4.674921, 13.969224], [-2.0243, 3.973683, 7.0], [-0.40486, 4.441176, 7.492922], [-0.40486, 4.441176, 9.227917], [-1.61944, 5.609906, 10.484612], [-0.40486, 4.441176, 11.741307], [-0.40486, 4.441176, 13.476302], [-2.0243, 3.973683, 13.969224], [0.809721, 3.272445, 7.0], [2.429161, 3.739937, 7.492922], [2.429161, 3.739937, 9.227917], [1.214581, 4.908668, 10.484612], [2.429161, 3.739937, 11.741307], [2.429161, 3.739937, 13.476302], [0.809721, 3.272445, 13.969224], [3.643741, 2.571207, 7.0], [5.263181, 3.038699, 7.492922], [5.263181, 3.038699, 9.227917], [4.048601, 4.207429, 10.484612], [5.263181, 3.038699, 11.741307], [5.263181, 3.038699, 13.476302], [3.643741, 2.571207, 13.969224], [6.477762, 1.869968, 7.0], [8.097202, 2.337461, 7.492922], [8.097202, 2.337461, 9.227917], [6.882622, 3.506191, 10.484612], [8.097202, 2.337461, 11.741307], [8.097202, 2.337461, 13.476302], [6.477762, 1.869968, 13.969224], [9.311782, 1.16873, 7.0], [0.40486, 1.636223, 7.492922], [0.40486, 1.636223, 9.227917], [-0.80972, 2.804953, 10.484612], [0.40486, 1.636223, 11.741307], [0.40486, 1.636223, 13.476302], [9.311782, 1.16873, 13.969224], [1.619441, 0.467492, 7.0], [3.23888, 0.934985, 7.492922], [3.23888, 0.934985, 9.227917], [2.024301, 2.103715, 10.484612], [3.23888, 0.934985, 11.741307], [3.23888, 0.934985, 13.476302], [1.619441, 0.467492, 13.969224], [-0.809719, 8.882351, 7.0], [6.072901, 0.233746, 7.492922], [6.072901, 0.233746, 9.227917], [4.858321, 1.402476, 10.484612], [6.072901, 0.233746, 11.741307], [6.072901, 0.233746, 13.476302], [-0.809719, 8.882351, 13.969224], [2.024302, 8.181112, 7.0], [3.643741, 8.648605, 7.492922], [3.643741, 8.648605, 9.227917], [7.692342, 0.701238, 10.484612], [3.643741, 8.648605, 11.741307], [3.643741, 8.648605, 13.476302], [2.024302, 8.181112, 13.969224], [4.858322, 7.479874, 7.0], [-4.0486, 7.947367, 7.492922], [-4.0486, 7.947367, 9.227917], [0.0, 0.0, 10.484612], [-4.0486, 7.947367, 11.741307], [-4.0486, 7.947367, 13.476302], [4.858322, 7.479874, 13.969224], [6.325064, 1.0382, 22.439329], [7.82883, 2.774599, 21.163293], [7.82883, 2.774599, 18.37726], [6.325064, 1.0382, 17.101224], [3.317532, 3.642799, 22.439329], [4.821299, 5.379198, 21.163293], [4.821299, 5.379198, 18.37726], [3.317532, 3.642799, 17.101224], [-2.697531, 8.851997, 22.439329], [4.069415, 1.4723, 21.163293], [4.069415, 1.4723, 18.37726], [-2.697531, 8.851997, 17.101224], [0.310001, 6.247398, 22.439329], [1.813767, 7.983797, 21.163293], [1.813767, 7.983797, 18.37726], [0.310001, 6.247398, 17.101224], [-0.441883, 2.340499, 22.439329], [1.061883, 4.076899, 21.163293], [1.061883, 4.076899, 18.37726], [-0.441883, 2.340499, 17.101224], [4.069416, 7.549698, 22.439329], [0.31, 0.17, 21.163293], [0.31, 0.17, 18.37726], [4.069416, 7.549698, 17.101224], [7.076948, 4.945098, 22.439329], [-1.945648, 6.681498, 21.163293], [-1.945648, 6.681498, 18.37726], [7.076948, 4.945098, 17.101224]]}, "relaxed": {"symbols": ["N", "Si", "N", "W", "N", "Si", "N", "N", "Si", "N", "W", "N", "Si", "N", "N", "Si", "N", "W", "N", "Si", "N", "N", "Si", "N", "W", "N", "Si", "N", "N", "Si", "N", "W", "N", "Si", "N", "N", "Si", "N", "W", "N", "Si", "N", "N", "Si", "N", "W", "N", "Si", "N", "N", "Si", "N", "W", "N", "Si", "N", "N", "Si", "N", "W", "N", "Si", "N", "N", "Si", "N", "W", "N", "Si", "N", "N", "Si", "N", "W", "N", "Si", "N", "N", "Si", "N", "W", "N", "Si", "N", "N", "Si", "N", "W", "N", "Si", "N", "Se", "In", "In", "Se", "Se", "In", "In", "Se", "Se", "In", "In", "Se", "Se", "In", "In", "Se", "Se", "In", "In", "Se", "Se", "In", "In", "Se", "Se", "In", "In", "Se"], "cell": [[10.526362, 0.0, 0.0], [-5.26318, 9.116097, 0.0], [0.0, 0.0, 29.691613]], "positions": [[-2.833766, 6.778628, 7.000555], [-1.214293, 7.245456, 7.484347], [-1.214488, 7.245577, 9.220694], [-2.428707, 8.414835, 10.469033], [-1.215863, 7.247114, 11.719554], [-1.214677, 7.245835, 13.454934], [-2.833158, 6.779507, 13.942417], [0.000432, 6.077384, 7.000519], [1.619271, 6.545263, 7.484308], [1.61958, 6.545475, 9.220762], [0.404823, 7.713748, 10.470209], [1.620852, 6.546238, 11.720155], [1.618931, 6.545515, 13.455883], [-0.001119, 6.076683, 13.926894], [2.833547, 5.375966, 7.000331], [4.452876, 5.843497, 7.48452], [4.453894, 5.843342, 9.220848], [3.239066, 7.012522, 10.46962], [4.452909, 5.842706, 11.719508], [4.452465, 5.84372, 13.454997], [2.833398, 5.377681, 13.942342], [5.667937, 4.675001, 7.000112], [7.287323, 5.142566, 7.484165], [7.287677, 5.142378, 9.221204], [6.073307, 6.3106, 10.470446], [7.287631, 5.142217, 11.72331], [7.287245, 5.142205, 13.461538], [5.665078, 4.674517, 13.939793], [-2.023716, 3.97454, 7.000247], [-0.403883, 4.441502, 7.484289], [-0.403978, 4.441247, 9.220634], [-1.619218, 5.609556, 10.470472], [-0.404222, 4.439316, 11.719017], [-0.403701, 4.440805, 13.454154], [-2.022106, 3.973342, 13.941485], [0.810051, 3.272284, 7.000486], [2.429576, 3.73939, 7.484025], [2.429497, 3.739721, 9.220994], [1.215238, 4.909023, 10.470243], [2.430172, 3.740427, 11.72182], [2.430555, 3.739606, 13.458895], [0.811281, 3.273858, 13.940669], [3.644231, 2.570719, 7.000075], [5.26351, 3.038603, 7.483691], [5.263571, 3.038643, 9.220318], [4.048697, 4.206988, 10.469474], [5.262967, 3.039469, 11.71899], [5.263156, 3.038882, 13.454312], [3.645382, 2.567973, 13.936221], [6.478389, 1.870304, 7.0], [8.097767, 2.338498, 7.484494], [8.097035, 2.337765, 9.220807], [6.882636, 3.506684, 10.470131], [8.098427, 2.33828, 11.71929], [8.098297, 2.338627, 13.454676], [6.479077, 1.873622, 13.932138], [9.312267, 1.16911, 7.001185], [0.405638, 1.636208, 7.484736], [0.40562, 1.636234, 9.221338], [-0.809178, 2.804995, 10.469091], [0.404573, 1.637398, 11.720501], [0.404569, 1.637182, 13.457007], [9.310636, 1.167372, 13.93786], [1.620109, 0.467167, 7.001165], [3.239984, 0.934211, 7.484569], [3.239573, 0.935369, 9.220945], [2.024999, 2.103902, 10.470784], [3.239752, 0.933737, 11.720259], [3.239699, 0.933195, 13.456259], [1.618027, 0.468785, 13.935865], [-0.808847, 8.881652, 7.000274], [6.073608, 0.234129, 7.484027], [6.073266, 0.233985, 9.220992], [4.859056, 1.402588, 10.470092], [6.073335, 0.233474, 11.721813], [6.073996, 0.234807, 13.458928], [-0.808413, 8.881254, 13.942489], [2.02474, 8.181203, 7.000472], [3.643967, 8.648923, 7.484673], [3.643901, 8.648842, 9.221308], [7.692274, 0.701557, 10.470192], [3.642855, 8.6484, 11.720123], [3.643969, 8.647911, 13.456344], [2.024481, 8.180821, 13.94409], [4.858299, 7.479821, 7.001137], [-4.048536, 7.947021, 7.484658], [-4.048497, 7.947076, 9.221163], [0.000237, 0.000138, 10.470315], [-4.046627, 7.947246, 11.719098], [-4.047459, 7.947554, 13.454601], [4.861214, 7.479347, 13.930661], [6.323981, 1.038071, 22.691209], [7.827581, 2.773783, 21.398898], [7.8272, 2.774902, 18.616557], [6.32335, 1.033614, 17.326102], [3.316842, 3.642323, 22.690983], [4.820578, 5.378646, 21.398863], [4.819217, 5.380005, 18.617476], [3.31587, 3.645314, 17.323683], [-2.698297, 8.851442, 22.690821], [4.068524, 1.47175, 21.398812], [4.067134, 1.472414, 18.617487], [-2.697104, 8.850323, 17.322678], [0.309033, 6.246538, 22.691613], [1.812719, 7.983033, 21.398793], [1.811571, 7.983862, 18.622597], [0.312189, 6.249634, 17.330339], [-0.442967, 2.339657, 22.690775], [1.060982, 4.076324, 21.39884], [1.06038, 4.077154, 18.619265], [-0.441719, 2.342613, 17.322084], [4.069128, 7.549007, 22.691207], [0.309124, 0.169129, 21.398783], [0.308172, 0.17078, 18.61682], [4.063244, 7.55135, 17.326321], [7.076152, 4.944257, 22.691022], [-1.946018, 6.680455, 21.398846], [-1.947376, 6.682131, 18.618857], [7.077114, 4.946656, 17.322167]]}}, "run_times": ["r²SCAN+rVV10 relaxation of a free sheet in VASP, on 11×11 k-points (7 atoms): 219 s on 16 vCPUs (AMD EPYC).", "r²SCAN and HSE06 bands of a free sheet in VASP, on 18×18 k-points (7 atoms): 476 s on 16 vCPUs (Intel Xeon).", "r²SCAN bands of a free sheet with spin–orbit coupling in VASP, on 36×36 k-points (7 atoms): 925 s on 16 vCPUs (AMD EPYC).", "r²SCAN+rVV10 relaxation of a free sheet in VASP, on 8×8 k-points (4 atoms): 367 s on 16 vCPUs (AMD EPYC).", "r²SCAN and HSE06 bands of a free sheet in VASP, on 12×12 k-points (4 atoms): 353 s on 16 vCPUs (AMD EPYC).", "r²SCAN bands of a free sheet with spin–orbit coupling in VASP, on 24×24 k-points (4 atoms): 667 s on 16 vCPUs (AMD EPYC).", "r²SCAN+rVV10 search for the stack's spacing in VASP, on 2×2 k-points (119 atoms): 3,745 s on 60 vCPUs (AMD EPYC).", "r²SCAN+rVV10 relaxation of the stack in VASP, on 2×2 k-points (119 atoms): 1,385 s on 60 vCPUs (AMD EPYC).", "r²SCAN+rVV10 energy and dipole of the stack in VASP, on 2×2 k-points (119 atoms): 791 s on 60 vCPUs (Intel Xeon).", "r²SCAN+rVV10 energy and dipole of the stack's lower sheet in VASP, on 2×2 k-points (91 atoms): 635 s on 60 vCPUs (AMD EPYC).", "r²SCAN+rVV10 energy and dipole of the stack's upper sheet in VASP, on 2×2 k-points (28 atoms): 217 s on 60 vCPUs (Intel Xeon)."]}